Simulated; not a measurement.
{"formula": "NdCdTl", "space_group": "P6_3/mmc", "property": "magnetic ground state among collinear orders", "method": {"name": "r²SCAN", "program": "our DFT code", "known_error": "On metals with no moment on V to Ni or in an f shell in our tests, it told rightly whether a magnet has a net moment or is an antiferromagnet in 4 of 7, gave moments to 7 of 18 that have no magnetic order, and made weak magnets' moments several times too large. Its competing phases and elements may have used one too. Put on one zero, their energies agreed within 0.13 meV per atom in nine of ten, but about one magnetic run in fifty ended in another state."}, "notes": ["The moments are spins alone, and a site's is that within a sphere whose radius is about 0.4 of its atom's shortest bond.", "The values with spin–orbit coupling rest on a further run, with no atom moved and the spins started along c. All the others leave it out. That run, and the one without it on the same k-points, are VASP's in r²SCAN, since our DFT code can't add it with our PAW files that hold 4f electrons in the core. VASP's hold them there too.", "A real form can lie above another if it is made at high pressure or temperature. DFT can also misrank two forms, as r²SCAN puts rutile above anatase, and hcp Co above bcc.", "Nd is calculated as trivalent, with its 4f electrons held in the core, so their moment and levels are left out. Its PAW file is pslibrary's, regenerated with an added f projector that was set by agreement with VASP.", "The ground state's values with spin–orbit coupling are our DFT code's without it, plus the changes that VASP finds in r²SCAN, since our DFT code can't add it with our PAW files that hold 4f electrons in the core."], "caution": "Some of these results are doubtful; see the notes after them.", "structure": {"cell": {"a": 4.952, "c": 7.584}, "sites": [["Nd", "2a", 0, 0, 0], ["Cd", "2c", "1/3", "2/3", 0.25], ["Tl", "2d", "1/3", "2/3", 0.75]], "relaxed_in": "r²SCAN", "starting_structure": "a calculated one from the Materials Project"}, "values": {"magnetic_order_without_4f_moments": "ferromagnetic", "kind_of_order_is_decided_in_this_method": false, "net_moment_without_4f_moments_μB_per_formula_unit": 0.28, "magnetisation_without_4f_moments_T": 0.041, "site_moments_without_4f_moments_μB": {"Nd": 0.14}, "spin_polarisation_at_fermi_level_percent_without_4f_moments": -30, "with_spin_orbit": {"net_spin_moment_without_4f_moments_μB_per_formula_unit": 0.13}, "without_it_on_the_same_k_points": {"net_spin_moment_without_4f_moments_μB_per_formula_unit": 0.14}}, "ground_state": {"method": "r²SCAN", "program": "our DFT code", "energy_above_hull_meV_per_atom": 54}, "notes_on_the_results": {"notes": ["Its only moments lie outside the 4f shells of Nd. The real crystal's order would be set by the 4f moments, which are left out.", "The polarisation is averaged over about 0.1 eV, and is negative since it favours the minority spin.", "The crystal lies 54 meV per atom above another structure of this formula, one from OQMD in space group P6_3mc.", "The magnetic order is undecided, since a rougher run with opposed spins, which are slight within the atomic spheres, ended near or below parallel spins and wasn't followed up. The values are for the lowest of the other states. DFT often gives a metal weak moments, outside its 4f shells, that the real one lacks, so this one's may not be real.", "No state is clearly lower than this one, of those found from six collinear starts. One rougher run, whose opposed spins are slight within the atomic spheres, ended 3.2 meV per Nd above parallel spins, and isn't counted among the other states.", "Its states at the Fermi level have no value with spin–orbit coupling, since the ground state and the further runs with it and without it don't all have the same net moment, which may or may not be the coupling's doing."]}}